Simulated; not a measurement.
{"series": "added F (2 for each (1×1) cell), on bare (110) faces of the class: compound semiconductor", "what_changes": "the material, and with it the slab's cell and thickness", "about": "These values are gathered from the members' own records, and the series may have further members that aren't given here. A pair of members is compared in the methods that have both. The methods disagree on it if two put it in opposite orders, each by more than any stated margin, and it's otherwise too close to tell if one is within that margin. Signs are counted likewise. A percentage is null where the mean size is within the margin. Agreement between methods doesn't show that they're right.", "quantities": [{"quantity": "the mean energy of 1/2 F₂(g) → F(surface), in eV", "methods_and_checks": ["r²SCAN+rVV10, on the lowest structures that a search on learned potentials and DFT's relaxations found. A mean or a change counts from the starting surface. RPBE, rev-vdW-DF2 and HSE06 are single points on the r²SCAN+rVV10 structures and lattice, and of those only rev-vdW-DF2 has dispersion. The cell keeps the untreated lattice, so a modified layer can be strained. Energies have no zero-point, thermal or spin–orbit terms, and none is a barrier. Against measurements, r²SCAN+rVV10 overbound atoms on metals by a mean 12% of their bonds (28% for halogens), where RPBE erred by 5%, and its shifts of levels were off by 38%. Both missed our marks. No binding energy was checked on a semiconductor."], "members": [{"member": "bare GaAs(110), at 8.9 per nm²", "note": "Back bonds broken in the cell: 12. Added atoms that lie beneath a neighbour: 4. Atoms other than H, N, O, S and halogens that lie over 1.2 Å from the starting places that they best match: 3 As (up to 3.5 Å) and 3 Ga (up to 6.6 Å; 1 lifted by over 1.5 Å, and at most 2.5). New bonds among the surface's own atoms: 6 As–As.", "r²SCAN+rVV10": -3.55, "RPBE": -3.06, "rev-vdW-DF2": -3.32, "HSE06": -3.36}, {"member": "bare InP(110), at 8.2 per nm²", "note": "Back bonds broken in the cell: 10. Added atoms that lie beneath a neighbour: 4. Atoms other than H, N, O, S and halogens that lie over 1.2 Å from the starting places that they best match: 2 In (up to 7.6 Å; 2 lifted by over 1.5 Å, and at most 3.1) and 2 P (up to 3.1 Å). New bonds among the surface's own atoms: 4 P–P and 1 In–P.", "r²SCAN+rVV10": -3.52, "RPBE": -3.08, "rev-vdW-DF2": -3.31, "HSE06": -3.34}], "agreement": {"margin": 0.03, "all methods": {"on_each_member's_sign": {"agree": 2, "disagree": 0}, "on_each_pair's_order": {"agree": 0, "disagree": 0, "too_close_to_tell": 1}}, "RPBE against r²SCAN+rVV10": {"on_each_member's_sign": {"agree": 2, "disagree": 0}, "on_each_pair's_order": {"agree": 0, "disagree": 0, "too_close_to_tell": 1}, "mean_difference": 0.465, "mean_absolute_difference_as_percent_of_the_mean_size": 13.2, "mean_absolute_difference_in_changes_between_members_as_percent_of_their_mean_size": null}, "rev-vdW-DF2 against r²SCAN+rVV10": {"on_each_member's_sign": {"agree": 2, "disagree": 0}, "on_each_pair's_order": {"agree": 0, "disagree": 0, "too_close_to_tell": 1}, "mean_difference": 0.22, "mean_absolute_difference_as_percent_of_the_mean_size": 6.2, "mean_absolute_difference_in_changes_between_members_as_percent_of_their_mean_size": null}, "HSE06 against r²SCAN+rVV10": {"on_each_member's_sign": {"agree": 2, "disagree": 0}, "on_each_pair's_order": {"agree": 0, "disagree": 0, "too_close_to_tell": 1}, "mean_difference": 0.185, "mean_absolute_difference_as_percent_of_the_mean_size": 5.2, "mean_absolute_difference_in_changes_between_members_as_percent_of_their_mean_size": null}}}, {"quantity": "the rise of the vacuum level over the slab's inside, in eV", "methods_and_checks": ["r²SCAN+rVV10, on the lowest structures that a search on learned potentials and DFT's relaxations found. A mean or a change counts from the starting surface. RPBE, rev-vdW-DF2 and HSE06 are single points on the r²SCAN+rVV10 structures and lattice, and of those only rev-vdW-DF2 has dispersion. The cell keeps the untreated lattice, so a modified layer can be strained. Energies have no zero-point, thermal or spin–orbit terms, and none is a barrier. Against measurements, r²SCAN+rVV10 overbound atoms on metals by a mean 12% of their bonds (28% for halogens), where RPBE erred by 5%, and its shifts of levels were off by 38%. Both missed our marks. No binding energy was checked on a semiconductor. A rebuilt layer's shift of levels depends on the structure that its search ended in, which all the methods share. In 76 such layers a second search moved it by a mean 22% (0.24 eV) in r²SCAN+rVV10, and by up to 2 eV, with a change of sign. It moved 78 plain overlayers' shifts by a mean 4%, and seven of those by 0.05 to 0.5 eV."], "members": [{"member": "bare GaAs(110), at 8.9 per nm²", "r²SCAN+rVV10": 1.29, "RPBE": 1.27, "rev-vdW-DF2": 1.29, "HSE06": 1.37}, {"member": "bare InP(110), at 8.2 per nm²", "r²SCAN+rVV10": 1.11, "RPBE": 1.06, "rev-vdW-DF2": 1.08, "HSE06": 1.18}], "agreement": {"margin": 0.03, "all methods": {"on_each_member's_sign": {"agree": 2, "disagree": 0}, "on_each_pair's_order": {"agree": 1, "disagree": 0}}, "RPBE against r²SCAN+rVV10": {"on_each_member's_sign": {"agree": 2, "disagree": 0}, "on_each_pair's_order": {"agree": 1, "disagree": 0}, "mean_difference": -0.035, "mean_absolute_difference_as_percent_of_the_mean_size": 2.9, "mean_absolute_difference_in_changes_between_members_as_percent_of_their_mean_size": 16.7}, "rev-vdW-DF2 against r²SCAN+rVV10": {"on_each_member's_sign": {"agree": 2, "disagree": 0}, "on_each_pair's_order": {"agree": 1, "disagree": 0}, "mean_difference": -0.015, "mean_absolute_difference_as_percent_of_the_mean_size": 1.3, "mean_absolute_difference_in_changes_between_members_as_percent_of_their_mean_size": 16.7}, "HSE06 against r²SCAN+rVV10": {"on_each_member's_sign": {"agree": 2, "disagree": 0}, "on_each_pair's_order": {"agree": 1, "disagree": 0}, "mean_difference": 0.075, "mean_absolute_difference_as_percent_of_the_mean_size": 6.2, "mean_absolute_difference_in_changes_between_members_as_percent_of_their_mean_size": 5.6}}}]}